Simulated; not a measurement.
{"formula": "K3Cu2InF9", "space_group": "C2/m", "property": "relaxed structure and formation energy", "method": {"name": "r²SCAN", "program": "dft", "known_error": "On oxides and halides in our tests, it missed measured formation enthalpies by 0.07 eV per atom and volumes by 1% on average. Its competing phases and elements may have used any of our builds. Put on one zero, their energies agreed within 0.13 meV per atom in nine of ten, but about one magnetic run in fifty ended in another state."}, "notes": ["A learned potential took the relaxation's first steps, and DFT finished it. No distortion of lower symmetry was looked for, except any that an order of spins or orbitals brings, so the crystal may be unstable against one.", "The hull is built from a list of measured and predicted phases of these elements, in the same method. Most of those were relaxed by a learned potential and then loosely by DFT, which in a few left the potential's cell as it was.", "In our tests the cohesive energies of 22 transition metals missed by 0.4 eV per atom on average, and a compound carries its elements' errors in proportion.", "A label such as K1 counts that element's sites, in the structure's order.", "The formation energy is relative to bcc K, fcc Cu, tetragonal In and F₂ molecules.", "Our list of phases has no other structure of this formula, so none was compared.", "Without a U, r²SCAN can turn an insulating oxide or halide with moments into a metal.", "r²SCAN can give a metal moments that are too large, or that the real one lacks, and can choose the wrong order."], "caution": "Some of these results are doubtful; see the notes after them.", "values": {"formation_energy_eV_per_atom": -2.526, "energy_above_hull_meV_per_atom": 52, "cohesive_energy_eV_per_atom": 3.9, "band_gap_eV": 0.0, "states_at_fermi_level_per_eV_per_atom": 0.09, "unenhanced_sommerfeld_coefficient_mJ_per_K2_per_mol_of_atoms": 0.22, "density_g_per_cm3": 4.05, "volume_Å3_per_atom": 14.5, "magnetic_order": "ferromagnetic", "kind_of_order_is_decided_in_this_method": false, "net_moment_μB_per_formula_unit": 1.0, "dimensions_of_bonding": 3, "is_polar": false, "nearest_neighbours_Å": {"Cu–F": 2.0, "In–F": 2.06, "K–F": 2.72}, "neighbours": {"K1 and K2": "12 F at 2.72 to 3.28 Å [KF₁₂ cuboctahedron]", "Cu": "6 F at 2.00 to 2.31 Å [CuF₆ octahedron, uneven bonds, angles 86 to 94°]", "In": "6 F (2 at 2.06 and 4 at 2.08 Å) [InF₆ octahedron]", "F1 and F2": "2 Cu at 2.00 to 2.14 Å (180° apart) and 4 K at 2.72 to 2.97 Å", "F3": "1 In at 2.06 Å, 1 Cu at 2.31 Å (In–F–Cu 173°) and 4 K (1 at 2.75, 2 at 2.88 and 1 at 3.28 Å)", "F4": "1 Cu at 2.07 Å, 1 In at 2.08 Å (Cu–F–In 172°) and 4 K at 2.88 to 3.10 Å"}, "shortest_distances_of_other_pairs_Å": {"K–Cu": 3.34, "K–In": 3.65, "K–K": 3.95, "Cu–Cu": 3.99}, "lowest_mixture_of_other_formulas": [{"formula": "KCuF3", "space_group": "I4/mcm", "share_of_atoms": 0.5, "formation_energy_eV_per_atom": -2.39, "structure_is_from": "the Materials Project"}, {"formula": "K2InF5", "space_group": "Pnma", "share_of_atoms": 0.267, "formation_energy_eV_per_atom": -2.983, "structure_is_by_analogy": true}, {"formula": "KInF4", "space_group": "P3_121", "share_of_atoms": 0.2, "formation_energy_eV_per_atom": -2.94, "structure_is_by_analogy": true}, {"formula": "Cu", "share_of_atoms": 0.033}], "energy_above_that_mixture_meV_per_atom": 52}, "structure": {"cell": {"a": 10.387, "b": 5.743, "c": 7.3, "beta": 92.91}, "sites": [["K", "2a", 0, 0, 0], ["K", "4i", 0.3344, 0, 0.6994], ["Cu", "4i", 0.3314, 0, 0.1565], ["In", "2c", 0, 0, 0.5], ["F", "2b", 0, 0.5, 0], ["F", "4e", 0.25, 0.25, 0], ["F", "4i", 0.1483, 0, 0.3229], ["F", "8j", 0.0951, 0.2539, 0.6592]], "relaxed_in": "r²SCAN", "before_relaxation": {"source": "a calculated one from the Alexandria database", "space_group": "P-3m1", "cell": {"a": 5.961, "c": 7.397}, "sites": [["K", "1a", 0, 0, 0], ["K", "2d", "1/3", "2/3", 0.3023], ["Cu", "2d", "1/3", "2/3", 0.8451], ["In", "1b", 0, 0, 0.5], ["F", "3e", 0.5, 0, 0], ["F", "6i", 0.1658, 0.8342, 0.6665]]}}, "notes_on_the_results": {"notes": ["The states at the Fermi level are averaged over about 0.1 eV. Its bands overlap so little that this average may be what gives it most of them, so they and the Sommerfeld coefficient are only rough.", "The crystal's relaxation began in space group P-3m1 with 15 atoms in the primitive cell, and didn't keep that symmetry.", "Through its 6 F, Cu shares corners with 3 Cu (Cu–F–Cu 180°) and 3 In. Through its 6 F, In shares corners with 6 Cu. That count leaves out K.", "The magnetic order is undecided, since the lowest states are too close to rank with confidence.", "It has no gap, as the valence and conduction bands overlap, by at least 0.12 eV."]}, "run_times": {"relaxation_and_ground_state": ["The learned potential PET-MAD, first guess at the structure, which DFT may not use (15 atoms): 8 s on 4 vCPUs (AMD EPYC).", "r²SCAN single point, 4 runs (15 atoms): from 17 s (144 k-points, light settings) to 51 s (144 k-points, spin-polarised, light settings) on 4 vCPUs (Intel Xeon), summing to 1.8 min.", "r²SCAN single point, 17 runs (spin-polarised): from 13 s (30 atoms, 72 k-points, light settings) to 2.8 min (60 atoms, 144 k-points) on 16 vCPUs, summing to 12 min.", "r²SCAN relaxation, 4 runs (spin-polarised): from 16 s (15 atoms, 240 k-points, 5 steps) to 4.2 min (60 atoms, 144 k-points, 6 steps) on 16 vCPUs (Intel Xeon), summing to 7.1 min.", "r²SCAN single point with band energies, 4 runs (15 atoms, 480 k-points, spin-polarised): from 35 s (bands at 30 k-points) to 64 s (bands at 282 k-points) on 16 vCPUs (Intel Xeon), summing to 3.0 min.", "Together these used 6.1 vCPU-hours."]}}